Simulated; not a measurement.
{"formula": "Sb", "space_group": "R-3m", "property": "Mössbauer parameters", "of": {"nucleus": "121Sb"}, "method": {"name": "r²SCAN+rVV10", "program": "dft", "known_error": "In our tests its isomer shifts missed 16 measured ones by 0.5 mm/s on average, and its quadrupole couplings missed 83 measured ones of various elements, three of them Sb's, by 10% in the median."}, "notes": ["The parameters are for atoms at rest. The coupling is eQVzz, for a tabulated quadrupole moment Q of −543 mb (Stone, IAEA, INDC(NDS)-0833, 2021).", "The isomer shift is against InSb, from the density at the nucleus by a straight line that is fitted to measured shifts. In our tests that line put InSb itself at +0.47 mm/s, and not at zero. How well it ranks similar crystals hasn't been tested.", "Spin–orbit coupling is left out, which can move the gradients at and beside Sb. In our tests it moved some heavy elements' by next to nothing, and Bi's in Bi₂Se₃ by over half."], "structure": {"cell": {"a": 4.328, "c": 11.342}, "sites": [["Sb", "6c", 0, 0, 0.2333]], "relaxed_in": "r²SCAN+rVV10", "starting_structure": "a measured one from the Crystallography Open Database"}, "values": {"sites": {"Sb": {"isomer_shift_mm_per_s": -2.62, "quadrupole_coupling_mm_per_s": 2.61, "Vzz_1e21_V_per_m2": -5.95, "asymmetry": 0, "Vzz_axis": "along c"}}}, "measured": ["The measured isomer shift of its Sb atoms is −3.02 ± 0.1 mm/s, against InSb at liquid-nitrogen temperature, by Mössbauer spectroscopy (Della Valle, thesis, 1971)."], "ground_state": {"method": "r²SCAN+rVV10", "program": "dft", "energy_above_hull_meV_per_atom": 0, "magnetic_order": "none"}, "notes_on_the_results": {"notes": ["By Löwdin's projections, Sb's valence shell holds 1.78 s and 3.18 p electrons, of which the p orbital along the axis of Vzz holds 1.12 electrons, and the two across it 1.03 each on average. These counts move charge from anions to cations, so they compare only between sites with like neighbours, and to about 0.03 electron. So small an imbalance says little about the gradient. In a few test crystals an s electron was worth about −19 mm/s of shift, and a p electron +1."]}, "run_times": {"this_property": ["r²SCAN+rVV10 single point with electric field gradients (2 atoms, 26×26×26 k-mesh): 11 s on 16 vCPUs (AMD EPYC).", "r²SCAN+rVV10 single point with electric field gradients (2 atoms, 19×19×19 k-mesh): 8 s on 4 vCPUs (AMD EPYC).", "r²SCAN+rVV10 single point (2 atoms, 15×15×15 k-mesh): 9 s on 4 vCPUs (AMD EPYC).", "Together these used 4.1 vCPU-minutes."]}}